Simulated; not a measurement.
{"formula": "Sc2W3O12", "space_group": "P2/c", "property": "orbital make-up of the electronic states", "method": {"name": "r²SCAN, with Löwdin's projections of the states", "program": "our DFT code", "known_error": "In our tests on 61 crystals, our DFT code and VASP agreed within 0.05 eV on a centre and 1 point on a share nine times in ten, but another choice of orbitals often changes a share by 10 to 60% of itself, and typically moves a centre by 0.1 eV, or by 0.3 for an early metal's d and 0.7 for a metal's p."}, "notes": ["Our DFT code projects the states on free atoms' orbitals, made orthogonal by Löwdin's method, and our own script averages over energy, so counts and shares are approximate.", "A shell's centre is the mean energy of the middle 80% of its filled states, over all its element's atoms, and its marks are the means around their 10% and 90% points. Its count includes its share of the bonds, so a formally empty shell has one too.", "What a shell has below the lowest energy that is counted, as in the 2s bands of N, O and F, is left out, so its count can be short.", "Energies are from the valence-band top, and states are counted down to −12 eV. A shell may have gaps between its marks, so its centre is a mean and needn't be a level. Weight in a distant band can pull a mark far out, and the centre too.", "The shares of the highest filled and the lowest empty state are means over any states that are degenerate with them. Those within 0.3 eV can differ, since a flatter band nearby can outweigh that state.", "The rest of the states lies in shells that aren't named, such as most elements' outer s, or in no orbital, as between the atoms. Most metals' empty p shells aren't projected on, so their neighbours' counts and shares take in part of that weight.", "The d shell of Sc is wide enough to take in part of the neighbours' states, so its weight in the filled states can be too high.", "These states are calculated without spin–orbit coupling, which would split W 5d.", "The remaining notes are on the crystal's structure and ground state.", "In a wide-gap oxide of Ti, V, Nb, Ta, Mo or W, the gap in r²SCAN is typically 0 to 15% below the measured edge of absorption, by our tests."], "values": {"filled_shells": {"Sc 3d": {"electrons_per_atom": 1.1, "centre_eV": -2.89, "lower_mark_eV": -4.9, "upper_mark_eV": -0.9}, "W 5d": {"electrons_per_atom": 3.0, "centre_eV": -4.0, "lower_mark_eV": -5.2, "upper_mark_eV": -2.0}, "O 2p": {"electrons_per_atom": 4.8, "centre_eV": -2.28, "lower_mark_eV": -4.8, "upper_mark_eV": -0.4}}, "shares_within_0.3_eV_of_the_valence_band_top_percent": {"O 2p": 96, "W 5d": 1, "Sc 3d": 1, "the rest": 1}, "shares_within_0.3_eV_of_the_conduction_band_bottom_percent": {"W 5d": 62, "O 2p": 19, "Sc 3d": 16, "the rest": 3}, "shares_of_the_highest_filled_state_percent": {"O 2p": 96, "Sc 3d": 1, "W 5d": 1, "the rest": 1}, "shares_of_the_lowest_empty_state_percent": {"W 5d": 64, "O 2p": 21, "Sc 3d": 12, "the rest": 3}}, "structure": {"cell": {"a": 6.9, "b": 5.765, "c": 10.786, "beta": 107.21}, "sites": [["Sc", "4g", 0.1872, 0.1674, 0.0964], ["W", "2e", 0, 0.6846, 0.25], ["W", "4g", 0.3337, 0.3231, 0.4283], ["O", "4g", 0.142, 0.3857, 0.9294], ["O", "4g", 0.1406, 0.1298, 0.457], ["O", "4g", 0.1702, 0.1194, 0.7125], ["O", "4g", 0.1917, 0.3928, 0.2445], ["O", "4g", 0.4677, 0.405, 0.593], ["O", "4g", 0.489, 0.1331, 0.11]], "relaxed_in": "r²SCAN", "starting_structure": "a calculated one from the Materials Project"}, "ground_state": {"method": "r²SCAN", "program": "our DFT code", "energy_above_hull_meV_per_atom": 23, "magnetic_order": "none"}, "notes_on_the_results": {"notes": ["The remaining notes are on the crystal's structure and ground state.", "The crystal lies 23 meV per atom above another structure of this formula, a measured one (COD 4001188) in space group Pbcn."]}, "run_times": {"this_property": ["Our DFT code, r²SCAN single point with density of states (34 atoms, 60 k-points, 540-point k-mesh for the density of states): 83 s on 16 vCPUs (AMD EPYC)."]}}